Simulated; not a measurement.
{"formula": "Tl3CdPu2S6", "space_group": "C2/m", "property": "orbital make-up of the electronic states", "method": {"name": "r²SCAN+rVV10, with Löwdin's projections of the states", "program": "our DFT code", "known_error": "In our tests on 61 crystals, our DFT code and VASP agreed within 0.05 eV on a centre and 1 point on a share nine times in ten, but another choice of orbitals often changes a share by 10 to 60% of itself, and typically moves a centre by 0.1 eV, or by 0.3 for an early metal's d and 0.7 for a metal's p."}, "notes": ["Our DFT code projects the states on free atoms' orbitals, made orthogonal by Löwdin's method, and our own script averages over energy, so counts and shares are approximate.", "A shell's centre is the mean energy of the middle 80% of its filled states, over all its element's atoms, and its marks are the means around their 10% and 90% points. Its count includes its share of the bonds, so a formally empty shell has one too.", "In our tests against measurement (in arXiv:1505.05245 and arXiv:2007.11150), r²SCAN put the d states of Zn and Cd 1.6 to 3.2 eV too high.", "Energies are from the valence-band top, and states are counted down to −12 eV, or −17 for Tl 6s, Tl 6p, Cd 4d, Pu 6d and S 3p. A shell may have gaps between its marks, so its centre is a mean and needn't be a level. Weight in a distant band can pull a mark far out, and the centre too.", "In reality the 5f states of Pu are much changed by spin–orbit coupling and by correlation, which are left out, so their figures are only a rough guide.", "The shares of the highest filled and the lowest empty state are means over any states that are degenerate with them. Those within 0.3 eV can differ, since a flatter band nearby can outweigh that state.", "The rest of the states lies in shells that aren't named, such as most elements' outer s, or in no orbital, as between the atoms. Most metals' empty p shells aren't projected on, so their neighbours' counts and shares take in part of that weight.", "The d shell of Pu is wide enough to take in part of the neighbours' states, so its weight in the filled states can be too high.", "These states are calculated without spin–orbit coupling, which would split Tl 6p.", "The remaining notes are on the crystal's structure and ground state.", "A partly filled 5f shell has several states in r²SCAN, and a calculation can end in one that is up to 0.1 eV per atom above the lowest, with another gap and another ranking of the magnetic orders.", "r²SCAN puts the filled 5f levels of plutonium too high and the empty ones too low, so the real gap may be much wider than r²SCAN's.", "The ground state's band edges weren't searched for again with spin–orbit coupling, so its gap with that may be too wide. The ground state's two gaps alone don't show whether spin–orbit coupling has inverted the bands.", "r²SCAN+rVV10 can choose the wrong magnetic order, or give one to a crystal that really has none."], "caution": "The crystal's structure or ground state is in some doubt; see the notes after the results.", "values": {"filled_shells": {"Tl 6s": {"electrons_per_atom": 1.9, "centre_eV": -4.7, "lower_mark_eV": -6.4, "upper_mark_eV": -1.4}, "Tl 6p": {"electrons_per_atom": 0.9, "centre_eV": null, "lower_mark_eV": null, "upper_mark_eV": -2.0}, "Cd 4d": {"electrons_per_atom": 10.0, "centre_eV": -8.62, "lower_mark_eV": -8.7, "upper_mark_eV": -8.6}, "Pu 6d": {"electrons_per_atom": 2.2, "centre_eV": null, "lower_mark_eV": null, "upper_mark_eV": -1.8}, "Pu 5f": {"electrons_per_atom": 5.1, "centre_eV": -1.38, "lower_mark_eV": -2.6, "upper_mark_eV": -0.4}, "S 3p": {"electrons_per_atom": 4.6, "centre_eV": -2.75, "lower_mark_eV": -4.7, "upper_mark_eV": -1.4}}, "shares_within_0.3_eV_of_the_valence_band_top_percent": {"Pu 5f": 92, "S 3p": 4, "Pu 6d": 2, "Tl 6p": 1, "the rest": 1}, "shares_within_0.3_eV_of_the_conduction_band_bottom_percent": {"Pu 5f": 85, "S 3p": 10, "Pu 6d": 2, "Tl 6p": 1, "the rest": 1}, "shares_of_the_highest_filled_state_percent": {"Pu 5f": 82, "S 3p": 10, "Pu 6d": 4, "Tl 6s": 2, "Tl 6p": 1, "the rest": 2}, "shares_of_the_lowest_empty_state_percent": {"Pu 5f": 92, "S 3p": 5, "Tl 6p": 1, "Pu 6d": 1, "the rest": 1}}, "structure": {"cell": {"a": 6.943, "b": 11.966, "c": 7.765, "beta": 106.98}, "sites": [["Tl", "2a", 0, 0, 0], ["Tl", "4g", 0, 0.3361, 0], ["Cd", "2d", 0, 0.5, 0.5], ["Pu", "4h", 0, 0.1673, 0.5], ["S", "4i", 0.23, 0, 0.6971], ["S", "8j", 0.2367, 0.331, 0.7037]], "relaxed_in": "r²SCAN+rVV10", "starting_structure": "a calculated one from the Alexandria database"}, "ground_state": {"method": "r²SCAN+rVV10", "program": "our DFT code", "energy_above_hull_meV_per_atom": 22, "magnetic_order": "antiferromagnetic"}, "notes_on_the_results": {"notes": ["Part of Tl 6p lies far down, among the s bands, which pull its lower mark down to −12.6 eV, and can pull its centre too, which comes out at −4.92 eV, so neither is given as a value.", "Part of Pu 6d lies far down, among the s bands, which pull its lower mark down to −12.8 eV, and can pull its centre too, which comes out at −5.29 eV, so neither is given as a value.", "The remaining notes are on the crystal's structure and ground state.", "The ground state's moments on plutonium are the spins alone, without the orbital moments that spin–orbit coupling brings. The real moments on plutonium, and their order, may be quite different, or they may vanish.", "In its magnetic order, a distortion shifts atoms by up to 0.04 Å, which is averaged out in the structure that is given."]}, "run_times": {"this_property": ["Our DFT code, r²SCAN+rVV10 single point with density of states (48 atoms, 4×4×4 k-mesh, 6×6×6 k-mesh for the density of states, spin-polarised): 21 min on 16 vCPUs (Intel Xeon)."]}}